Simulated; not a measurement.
{"formula": "La", "space_group": "P6_3/mmc", "property": "phonon spectrum", "method": {"name": "harmonic phonons by finite displacements in r²SCAN", "program": "Our DFT code for the forces and phonopy 4.13 for the interpolation, with our own scripts for the force constants and sums", "known_error": "In our tests of r²SCAN, 11 of 136 crystals with a measured structure had an imaginary mode, and in 7 crystals whose lowest mode was at 20i to 73i cm⁻¹, VASP's lay within 9 cm⁻¹ of it."}, "notes": ["The force constants are from frozen waves at 8 distinct wavevectors, on a superlattice that is at least 15 Å across. The softest waves were calculated again with more k-points.", "The electrons are smeared by 0.15 eV, which weakens any anomaly that comes from the Fermi surface.", "The zone's boundary is listed only where a wave doubles the cell.", "In a metal an imaginary mode can depend on the functional: in our test on a compound without moments, one of about 70i cm⁻¹ in r²SCAN was a real 75 in PBEsol.", "The k-points can move a metal's low modes far: in our tests a denser mesh raised one by half in one metal, and made a large imaginary one real in another.", "The dispersion's lines are in the reciprocal axes of the conventional cell, and run from Γ up to the wave that doubles the primitive cell. A point with * is interpolated, which is least sure for the lowest branches, and can make a real mode imaginary. A mode with * that lies below the lowest calculated one may be the interpolation's own error.", "A negative frequency is an imaginary one."], "caution": "Some of these results are doubtful; see the notes after them.", "structure": {"cell": {"a": 3.782, "c": 12.036}, "sites": [["La", "2a", 0, 0, 0], ["La", "2c", "1/3", "2/3", 0.25]], "relaxed_in": "r²SCAN", "starting_structure": "a measured one from the Crystallography Open Database"}, "values": {"has_imaginary_modes": true, "most_imaginary_frequency_cm-1": -13, "most_imaginary_at": "M", "highest_frequency_cm-1": 99, "optical_frequencies_at_gamma_cm-1": [27, 27, 30, 30, 32, 32, 61, 66, 69], "frequencies_at_zone_boundary_cm-1": {"M": [-13, -4, 31, 37, 53, 57, 63, 65, 68, 72, 78, 99], "L": [18, 18, 24, 24, 54, 54, 63, 63, 66, 66, 89, 89], "A": [18, 18, 18, 18, 35, 35, 35, 35, 38, 38, 79, 79]}, "dispersion_cm-1": {"(ζ, 0, 0)": {"ζ = 0": [0, 0, 0, 27, 27, 30, 30, 32, 32, 61, 66, 69], "ζ = 1/8*": [14, 19, 35, 36, 39, 43, 43, 47, 50, 59, 65, 70], "ζ = 1/4": [29, 30, 44, 52, 52, 52, 57, 57, 59, 66, 72, 80], "ζ = 3/8*": [19, 32, 32, 42, 55, 56, 62, 64, 65, 71, 79, 93], "ζ = 1/2": [-13, -4, 31, 37, 53, 57, 63, 65, 68, 72, 78, 99]}, "(ζ, ζ, 0)": {"ζ = 0": [0, 0, 0, 27, 27, 30, 30, 32, 32, 61, 66, 69], "ζ = 1/6*": [33, 43, 45, 46, 53, 53, 56, 63, 64, 67, 72, 81], "ζ = 1/4": [14, 24, 40, 47, 49, 58, 60, 61, 65, 79, 81, 90], "ζ = 1/3*": [-19, -12, 45, 45, 49, 52, 52, 63, 63, 86, 87, 87], "ζ = 1/2": [-13, -4, 31, 37, 53, 57, 63, 65, 68, 72, 78, 99]}, "(0, 0, ζ)": {"ζ = 0": [0, 0, 0, 27, 27, 30, 30, 32, 32, 61, 66, 69], "ζ = 1/8*": [5, 5, 11, 26, 26, 31, 31, 33, 33, 60, 64, 74], "ζ = 1/4*": [10, 10, 21, 23, 23, 32, 32, 35, 35, 53, 69, 79], "ζ = 3/8*": [14, 14, 21, 21, 30, 34, 34, 36, 36, 45, 75, 81], "ζ = 1/2": [18, 18, 18, 18, 35, 35, 35, 35, 38, 38, 79, 79]}}, "density_of_states": {"bin_width_cm-1": 5, "percent_of_modes": [0, 1, 1, 2, 2, 4, 6, 5, 7, 7, 10, 11, 12, 11, 4, 4, 4, 4, 2, 0], "percent_imaginary": 2.1}, "mean_frequency_cm-1": null, "zero_point_energy_meV_per_atom": null, "vibrational_entropy_J_per_K_mol_atoms": null, "isochoric_heat_capacity_J_per_K_mol_atoms": null}, "measured": ["The measured heat capacity is 27.1 J/(K·mol of atoms), at 298 K (quoted by the CRC Handbook of Chemistry and Physics, 2000).", "The measured standard entropy is 56.9 J/(K·mol of atoms), at 298 K (quoted by the CRC Handbook of Chemistry and Physics, 2000).", "A measured heat capacity is at constant pressure, and so tends to lie above one at constant volume. It also includes any share of the spins and of the conduction electrons.", "A measured entropy includes any share of the spins and of the conduction electrons, and what expansion adds, which a value at a fixed volume leaves out."], "ground_state": {"method": "r²SCAN", "program": "our DFT code", "energy_above_hull_meV_per_atom": 0, "magnetic_order": "none"}, "notes_on_the_results": {"notes": ["There are imaginary modes at 1 of the 8 wavevectors that were calculated. The lowest calculated mode is 13i cm⁻¹ at M. It moves the atoms mostly perpendicular to c. So the crystal, as calculated, would probably distort at 0 K, unless zero-point motion prevents it. Heat can make such a structure stable, which harmonic phonons can't show.", "The sums over the modes don't count as values, since they need every mode to be real. With every imaginary mode, which is 2.1% of all, taken as a real one of the same size, the sums over the zone give a mean frequency of 54 cm⁻¹, a zero-point energy of 10.0 meV per atom, and at 298 K an entropy of 61.2 and a heat capacity of 24.8 J/(K·mol of atoms)."]}, "run_times": {"this_property": ["Our DFT code, r²SCAN single point, 2 runs (4 atoms): 21 s (1,536 k-points) and 28 s (4,608 k-points) on 4 vCPUs (AMD EPYC).", "Our DFT code, r²SCAN single point, 24 runs: from 36 s (4 atoms, 1,536 k-points) to 3.7 min (8 atoms, 2,304 k-points) on 16 vCPUs (AMD EPYC), summing to 54 min.", "phonopy, phonon spectrum and thermal properties from given force constants (4 atoms): 2 s on 4 vCPUs (AMD EPYC).", "phonopy, phonon density of states from given force constants (4 atoms): 1 s on 4 vCPUs (AMD EPYC).", "phonopy, phonon dispersion from given force constants (4 atoms): 1 s on 4 vCPUs (AMD EPYC).", "Together these used 14 vCPU-hours."]}}